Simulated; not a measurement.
{"formula": "ZrFe2P2", "space_group": "I4/mmm", "property": "electric field gradients and quadrupole couplings", "method": {"name": "r²SCAN", "program": "dft", "known_error": "In our tests on 74 crystals, none a known magnet or with a U, 83 quadrupole couplings lay typically 10% from the measured ones, but small ones can be far off, and in four salts with nearly degenerate d orbitals Fe's Mössbauer splittings were mostly 1.6 to 3 times too large."}, "notes": ["The gradients are for atoms at rest. Vzz is the tensor's principal value of largest size. A coupling is the size of eQVzz/h, for the isotope's tabulated quadrupole moment Q (Stone, IAEA, INDC(NDS)-0833, 2021).", "The gradients are those of the magnetic state, whose order, uneven filling of the orbitals or slight distortion can give a site a gradient or an asymmetry that the structure's symmetry forbids. Where it makes a site's atoms differ, the largest is given. An NQR line leaves out the hyperfine field of that order, which would split it.", "The remaining notes are on the crystal's structure and ground state.", "r²SCAN puts the magnetic metals Cr, Fe and Co too low in energy beside many of their compounds, so one that has been made can seem unstable, most of all where that element is among its competing phases.", "In square sheets of Fe in tetrahedra, r²SCAN gives moments that are too large, and often a gap. Real crystals with such sheets are mostly metals, with smaller moments or, as in FeSe and LiFeAs, no magnetic order."], "caution": "Some of these results are doubtful; see the notes after them.", "values": {"sites": {"Zr": {"Vzz_1e21_V_per_m2": -3.75, "asymmetry": 0.0, "Vzz_axis": "along c", "isotope": "91Zr", "quadrupole_coupling_size_MHz": 15.9, "highest_NQR_line_MHz": 4.78}, "Fe": {"Vzz_1e21_V_per_m2": 0.33, "asymmetry": 0.0}, "P": {"Vzz_1e21_V_per_m2": 4.79, "asymmetry": 0.0}}}, "structure": {"cell": {"a": 3.705, "c": 9.18}, "sites": [["Zr", "2a", 0, 0, 0], ["Fe", "4d", 0, 0.5, 0.25], ["P", "4e", 0, 0, 0.3737]], "relaxed_in": "r²SCAN", "starting_structure": "a calculated one, made by putting other elements into a structure from the Materials Project or the Crystallography Open Database and relaxing it with the learned potential PET-OMat"}, "ground_state": {"method": "r²SCAN", "program": "dft", "energy_above_hull_meV_per_atom": 46, "magnetic_order": "antiferromagnetic", "kind_of_order_is_decided_in_this_method": false}, "notes_on_the_results": {"notes": ["At Fe and P, a coarser mesh of k-points may change the gradient by up to a quarter, or by 0.04 × 10²¹ V/m² where it is small.", "The remaining notes are on the crystal's structure and ground state.", "The magnetic order is undecided, since the lowest states are too close to rank with confidence. DFT often gives a metal weak moments that the real one lacks, so this one's may not be real."]}, "run_times": {"this_property": ["r²SCAN single point with electric field gradients, 2 runs (10 atoms, spin-polarised): 23 s (3,072 k-points) and 25 s (1,440 k-points) on 16 vCPUs (AMD EPYC)."]}}